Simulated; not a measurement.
{"formula": "LaVO4", "space_group": "P2_1/c", "property": "point defect", "of": {"defect": "interstitial H"}, "method": {"name": "HSE06 supercell at one k-point, with the atoms held where r²SCAN left them after a search in PBEsol, and corrected for its size", "program": "VASP 6.6.1, with our DFT code for the band gap and the permittivities, and pydefect 0.10.1 for the correction", "known_error": "This sort of defect wasn't checked systematically, but donors' levels deeper than 0.1 eV were 0.3 eV from measured ones on average, and anion vacancies' 0.5 eV."}, "notes": ["Charges from +1 to −1 were calculated, in a supercell of 72 atoms whose images lie 9.9 Å apart. There, at one mean-value k-point, away from Γ, VASP relaxed eleven defect structures with PBEsol, and then, with r²SCAN, the best at each charge that the defect held. A relaxation stops, often at its first step in the second functional, once it is predicted to gain under 4 meV more in the first or 8 meV in the second, and that gain is counted. One that runs out of steps may have up to 50 meV left. The size correction (after Kumagai and Oba) uses a static permittivity of 13.4 to 18.7 by axis.", "Only its likeliest places were calculated, so a lower one may have been missed. Only the nearest neighbours are listed, so longer bonds may be left out.", "In such a compound of V, HSE06's gap may be too wide as well as too narrow, and the levels' depths err with it.", "The remaining notes are on the crystal's structure and ground state.", "A real form can lie above another if it is made at high pressure or temperature. DFT can also misrank two forms, as r²SCAN puts rutile above anatase, and hcp Co above bcc.", "In our tests on thirteen oxides of pentavalent V, the gap in r²SCAN was from 13% narrower than the measured one to 30% wider, and more often wider."], "caution": "The crystal's structure or ground state is in some doubt; see the notes after the results.", "structure": {"cell": {"a": 6.724, "b": 7.29, "c": 8.4, "beta": 125.73}, "sites": [["La", "4e", 0.1756, 0.1564, 0.2781], ["V", "4e", 0.3138, 0.6649, 0.1988], ["O", "4e", 0.1116, 0.6562, 0.6141], ["O", "4e", 0.1814, 0.0016, 0.7541], ["O", "4e", 0.3424, 0.6054, 0.0181], ["O", "4e", 0.391, 0.2202, 0.1183]], "relaxed_in": "r²SCAN", "starting_structure": "a measured one from the Crystallography Open Database"}, "values": {"host_band_gap_eV": 5.15, "stable_charges": [1, 0], "transition_levels": [{"charges": "+1/0", "above_valence_band_eV": 3.48, "below_conduction_band_eV": 1.67}]}, "ground_state": {"method": "r²SCAN", "program": "our DFT code", "energy_above_hull_meV_per_atom": 10, "magnetic_order": "none"}, "notes_on_the_results": {"notes": ["VASP then ran HSE06 on three of the defect's structures and on the perfect cell, with the atoms held. Those are the states that were stable in r²SCAN or might become so, and the hybrid hasn't tested any other charge. The valence-band top is the perfect cell's highest level, moved by r²SCAN's step from its k-point to the true top, and the gap of 5.2 eV is HSE06's by our DFT code.", "As the Fermi level rises through the gap, the defect's charge goes from +1 to 0. (+1/0) lies 3.48 eV above the valence-band top and 1.67 eV below the conduction-band bottom. No negative state was found to be stable in the gap (though the crossing (0/−1) lies only 0.32 eV inside the conduction band).", "Counting from the valence-band top, the study from r²SCAN's energies, in the same gap, has (+1/0) at 3.81 eV; (0/−1) at 4.75 eV.", "At a charge of +1, it has 1 O at 1.05 Å. At a charge of 0, with one unpaired electron and 94% of the atoms' spin on one V, it has 1 O at 1.01 Å.", "The remaining notes are on the crystal's structure and ground state.", "The crystal lies 10 meV per atom above another structure of this formula, one from the Materials Project in space group I4_1/amd."]}, "run_times": {"this_property": ["Our DFT code, r²SCAN single point (24 atoms, 36 k-points): 26 s on 4 vCPUs (Intel Xeon).", "Our DFT code, HSE06 single point with band energies (24 atoms, 20 k-points, bands at 3 k-points): 2.5 min on 16 vCPUs (AMD EPYC).", "Our DFT code, r²SCAN single point with band energies (24 atoms, 60 k-points, bands at 4 k-points): 11 s on 16 vCPUs (AMD EPYC).", "Our DFT code, r²SCAN DFPT Γ-point phonons, permittivity and Born charges with their ground state (24 atoms, 36 k-points, further k-points of its own for the field's response): 1.7 min on 16 vCPUs (AMD EPYC).", "pydefect, finite-size charge corrections, 13 runs: 2 to 4 s each on 4 vCPUs, summing to 30 s.", "Its runs, timed or not, include those on the perfect crystal, and the semilocal search for the defect's structures."]}}